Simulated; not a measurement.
{"formula": "FeCo4Ga", "space_group": "C2/m", "property": "magnetic moments under pressure", "method": {"name": "r²SCAN, from cells of slightly less and more volume with the shape and atoms relaxed, at 0 K", "program": "dft", "known_error": "In our tests of r²SCAN on three strongly magnetic metals, the net moment's fall with pressure was within 12% of the measured one in two of them, but three times too small in YFe₂, and in 29 crystals whose d ln m/d ln V was 1 or more, another meta-GGA found no magnetic order in half, and typically differed by a factor of two in the rest."}, "notes": ["The remaining notes are on the crystal's structure and ground state.", "r²SCAN puts the magnetic metals Cr, Fe and Co too low in energy beside many of their compounds, so one that has been made can seem unstable, most of all where that element is among its competing phases.", "r²SCAN can give a metal moments that are too large, or that the real one lacks, and can choose the wrong order."], "structure": {"cell": {"a": 8.962, "b": 2.889, "c": 5.592, "beta": 107.95}, "sites": [["Fe", "2a", 0, 0, 0], ["Co", "4i", 0.3296, 0, 0.1577], ["Co", "4i", 0.3293, 0, 0.6694], ["Ga", "2c", 0, 0, 0.5]], "relaxed_in": "r²SCAN", "starting_structure": "a calculated one from the Alexandria database"}, "values": {"log_moment_slope_with_log_volume": 0.53, "hydrostatic_bulk_modulus_GPa": 179}, "ground_state": {"method": "r²SCAN", "program": "dft", "energy_above_hull_meV_per_atom": 55, "magnetic_order": "ferromagnetic"}, "notes_on_the_results": {"notes": ["With 2% less and more volume (steps of 0.02 in ln V), and the shape and atoms relaxed, in the same magnetic order, the pressure changes by +3.79 and −3.36 GPa, which is a bulk modulus of 179 GPa. Each 1% of volume changes a by 0.24%, b by 0.28% and c by 0.50%, and the angles too.", "The integral of the spin density's size, which is 1.87 μB per atom, changes by −1.03% when squeezed and by +1.08% when stretched, so d ln m/d ln V is 0.53. The net moment changes by −0.091 and +0.101 μB per formula unit."]}, "run_times": {"this_property": ["r²SCAN relaxation in a fixed cell, 7 runs (6 atoms, 1,600 k-points, spin-polarised): from 23 s (2 steps) to 46 s (3 steps) on 16 vCPUs (AMD EPYC), summing to 3.9 min."]}}